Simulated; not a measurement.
{"step": "CH3CH2CH3* → CH3CHCH3* + H*", "face": "tetragonal WSi₂(112)", "about": "Part of a network of reactions for the thermal atomic layer deposition of WSi2 on itself. The slab was cut from the crystal at rev-vdW-DF2's lattice (a = 3.226, c = 7.858 Å), and is 8.4 Å thick, with its lowest 57% of atoms held and Si outermost. In rev-vdW-DF2 it had the lowest surface energy of 19 endings of 9 low-index faces that aren't polar, each in its smallest cell, at chemical potentials midway between those of the film's equilibria with its two neighbouring solids. In rev-vdW-DF2's tests of this slab with Cl, CO and an adatom, a finer k-mesh than the energies' moved an energy of adsorption by up to 0.005 eV (0.3%), a wider cell (where the site was the same) by 0.04 eV (2.4%), and more held layers by 0.09 eV (5.5%), where the percentages are of those energies' mean size. Its outer atoms shift off their symmetric places, in patterns that lie within 0.02 eV a cell of one another. The film is taken to be this form of the crystal, though it may grow in another, or be amorphous.", "method": "Plane-wave PAW DFT in our DFT code. rev-vdW-DF2 made the structures and vibrations, from starts that learned potentials proposed, and r²SCAN+rVV10, optB88-vdW and RPBE are single points on those structures. optB88-vdW is close kin to rev-vdW-DF2, so their agreement shows little, and RPBE has no dispersion, so it binds large fragments too weakly. A star marks what is adsorbed. Each fragment is alone in its cell on a clean face, where a film that grows is crowded and rough. Energies are electronic, with no zero-point energy unless they say so. The slab is W24Si60, with its lowest 48 atoms held, in a cell of 1.24 nm² by 25 Å, with a dipole correction. Its k-mesh is 2×2 shifted for structures and 3×3 for energies, which are extrapolated from a Gaussian smearing of 0.2 eV. Each energy had a search for lower electronic states. rev-vdW-DF2's also tested for a magnet, and the other methods have spin only where it found one. Wavenumbers are with the slab held still, so by the reduced mass the stretch of a bond to one of its atoms is too low, by up to about half where that atom is much the lighter. Reactants and products are each at their lowest found, and apart, from runs that aren't among those timed here. Free molecules and solids were relaxed in rev-vdW-DF2 too, in cells and meshes of their own, and each method has one cutoff for them and the slab. Atoms count as bonded within 1.22 times the sum of their covalent radii plus 0.1 Å, and hollows of different stacking aren't told apart.", "search": "The learned potential PET-MAD began 18 scans and 40 guesses with the bonds half made, and refined the lowest, which it also tried at 24 other places. Another learned potential climbed from 32 copies of the lowest tops. DFT tried 4 of the lowest paths, and a lower one may exist. Moves between sites and conformers are taken to be faster than the step. One calculator jumped between all these structures, which is the likely cause of any warning on its trajectory's energy.", "known_errors": ["Against 15 barriers of small molecules on Ru, Rh, Ir and NiAl, derived from measurements (three are those of functionals that match molecular beams, one of them RPBE), the mean absolute error was 0.41 eV (46% of the mean size) in rev-vdW-DF2, 0.50 (55%) in r²SCAN+rVV10, 0.35 (39%) in optB88-vdW and 0.16 (18%) in RPBE. On average rev-vdW-DF2 put the 7 from the gas 0.56 eV (77%) too low, the 5 splittings on the surface 0.29 eV (31%) too low and the 3 recombinations 0.28 eV (22%) too high. In rev-vdW-DF2, 29 differences between them of over 0.2 eV (0.87 on average) were 58% off, and 86% had the right sign. So rev-vdW-DF2 missed our pass mark (0.2 eV and 25%, with differences under 50% off and 85% right in sign). RPBE met it. Trends between faces are barely tested. No measured case had a halogen, a precursor or a large ligand, or was on Mo or a silicide.", "A random 162 steps were searched again on PET-MAD alone, about three times as hard and from another seed. In rev-vdW-DF2 its top was over 0.1 eV lower (about 14% of a typical barrier) in 24, and that much higher in 11. Only 10 of the lower ones were converged saddles that lead to the products, and those were at most 0.5 eV lower.", "As a test of the program alone, VASP made r²SCAN+rVV10 single points on the same structures for 1099 steps of smaller fragments without spin. Its barriers differed from our DFT code's by a mean 0.004 eV (0.6% of their mean size), and by at most 0.03."], "outcome": "The top is a saddle that was converged on DFT's forces, with a negative curvature along its mode. DFT relaxations from its two sides gave the structures before and after it. Those could stop at 0.05 eV/Å, so either may be a shelf and no true minimum.", "top_above_the_reactants_eV": {"rev-vdW-DF2": 1.35, "r²SCAN+rVV10": 1.28, "optB88-vdW": 1.46, "RPBE": 1.63, "range": "0.35 eV, 24% of their mean size (0.18 eV without RPBE)"}, "top_above_the_free_molecule_eV": {"rev-vdW-DF2": 1.03, "r²SCAN+rVV10": 0.96, "optB88-vdW": 1.07, "RPBE": 1.79, "range": "0.83 eV, 68% of their mean size (0.11 eV without RPBE)", "signs": "agree"}, "reaction_energy_eV": {"rev-vdW-DF2": -0.88, "r²SCAN+rVV10": -1.05, "optB88-vdW": -0.86, "RPBE": -0.67, "range": "0.38 eV, 44% of their mean size (0.19 eV without RPBE)", "signs": "agree"}, "rates": {"about": "By transition-state theory, at kT/h over the highest in free energy of the top and the two sides, with no tunnelling, diffusion or count of equivalent paths. Where two fragments meet, a constant is per site, and is to be multiplied by both coverages. The adsorbate's atoms vibrate harmonically on a rigid slab, with imaginary modes and those under 50 cm⁻¹ raised to that, which understates the entropy of what is loosely bound.", "°C": [200, 300, 400], "forward": {"rev-vdW-DF2_zero_point_change_to_the_top_eV": -0.16, "rev-vdW-DF2_prefactor_over_the_top_at_300_°C_per_s": "2.7e+11", "log10_rate_constant_per_s": {"rev-vdW-DF2": [-1.2, 1.0, 2.6], "r²SCAN+rVV10": [-0.5, 1.6, 3.1], "optB88-vdW": [-2.4, 0.0, 1.7], "RPBE": [-4.2, -1.5, 0.5], "range": [3.7, 3.1, 2.6], "range_without_RPBE": [1.9, 1.6, 1.4]}}, "backward": {"rev-vdW-DF2_zero_point_change_to_the_top_eV": -0.07, "rev-vdW-DF2_prefactor_over_the_top_at_300_°C_per_s": "9.3e+12", "log10_rate_constant_per_s": {"rev-vdW-DF2": [-10.1, -6.0, -3.1], "r²SCAN+rVV10": [-11.2, -6.9, -3.9], "optB88-vdW": [-11.1, -6.9, -3.9], "RPBE": [-10.8, -6.6, -3.7], "range": [1.1, 0.9, 0.8], "range_without_RPBE": [1.1, 0.9, 0.8]}}, "from_the_gas": {"about": "Of an ideal gas that is trapped at every collision, and then either leaves or takes this step, on 15 sites a nm².", "collisions_per_site_and_s_at_10_Pa": [12000.0, 11000.0, 10000.0], "log10_chance_per_collision": {"rev-vdW-DF2": [-13.2, -11.4, -10.1], "r²SCAN+rVV10": [-12.5, -10.8, -9.6], "optB88-vdW": [-13.6, -11.7, -10.4], "RPBE": [-21.4, -18.1, -15.8], "range": [8.9, 7.3, 6.2], "range_without_RPBE": [1.1, 0.9, 0.8]}}}, "in_rev-vdW-DF2": {"apart": {"CH3CH2CH3*": "no bond to the slab", "CH3CHCH3*": "C to 1 Si", "H*": "H to 1 Si"}, "along_the_path": {"before": {"eV_against_the_top_on_the_structures_mesh": -1.39, "parting_C5–H7_Å": 1.1, "bonded": "no bond to the slab"}, "top": {"eV_against_the_top_on_the_structures_mesh": 0.0, "parting_C5–H7_Å": 1.51, "bonded": "C to 1 Si; H to 1 Si"}, "after": {"eV_against_the_top_on_the_structures_mesh": -1.4, "parting_C5–H7_Å": 3.08, "bonded": "C to 1 Si; H to 1 Si and 1 W"}}, "at_the_top": {"bonds_to_the_slab_Å": {"C5–Si(s)": [2.19], "H7–Si(s)": [1.67]}, "own_bonds_Å": {"C1–C5": 1.52, "C5–C8": 1.52}, "bader_charge_e": -0.39, "bader_charges_e": {"C1": 0.02, "C5": -0.33, "C8": 0.02}, "work_function_eV": {"clean": 4.63, "with_it": 4.07}, "largest_move_of_a_slab_atom_Å": 0.3, "wavenumbers_cm-1": "1204i 48 71 77 190 205 256 281 367 430 597 834 904 939 1007 1091 1101 1152 1265 1348 1366 1417 1427 1434 1440 1534 2866 2911 2916 2972 2980 2997 3004", "structure_Å": "C1 0.00 0.00 2.77; H2 -0.16 -1.03 2.43; H3 1.05 0.27 2.57; H4 -0.15 0.01 3.86; C5 -0.97 0.97 2.11; H6 -2.00 0.66 2.39; H7 -1.70 0.63 0.83; C8 -0.81 2.43 2.53; H9 -1.05 2.54 3.60; H10 -1.48 3.10 1.96; H11 0.23 2.78 2.36; Si(s) -0.26 0.97 0.04"}}, "notes": ["In RPBE the reactant lies above the free molecule at this structure, so that method's rates here mean little.", "No barrier was sought between the gas and its adsorbed state."], "run_times": ["a search for a fragment's poses with the learned potential PET-MAD (95 atoms): 691 s on 16 vCPUs (Intel Xeon).", "a search for a step's saddles with the learned potential PET-MAD (95 atoms): 1,474 s on 16 vCPUs (Intel Xeon).", "rev-vdW-DF2 search for a saddle and its ends in our DFT code, with the learned potential PET-MAD choosing the steps, 2 runs (95 atoms): 528 to 1,902 s each on 16 vCPUs (AMD EPYC, Intel Xeon).", "rev-vdW-DF2 relaxation of a slab in our DFT code (84 atoms): 26 s on 16 vCPUs (AMD EPYC).", "rev-vdW-DF2 single point on a slab in our DFT code, with a search for lower electronic states, 3 runs (84 to 95 atoms): 16 to 215 s each on 16 vCPUs (AMD EPYC).", "r²SCAN+rVV10 single point on a slab in our DFT code, with a search for lower electronic states, 2 runs (84 to 95 atoms): 82 to 100 s each on 16 vCPUs (AMD EPYC).", "optB88-vdW single point on a slab in our DFT code, with a search for lower electronic states, 2 runs (84 to 95 atoms): 29 to 92 s each on 16 vCPUs (AMD EPYC, Intel Xeon).", "RPBE single point on a slab in our DFT code, with a search for lower electronic states, 2 runs (84 to 95 atoms): 19 to 35 s each on 16 vCPUs (AMD EPYC).", "searches for saddles and their ends with a learned potential, and not DFT (95 atoms): 9 s on one shared H100.", "rev-vdW-DF2 force constants of an adsorbate by finite differences in our DFT code, 2 runs (95 atoms): 379 to 504 s each on 16 vCPUs (AMD EPYC)."]}